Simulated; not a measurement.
{"formula": "Hf2ZrFe9", "space_group": "R-3m", "property": "orbital make-up of the electronic states", "method": {"name": "r²SCAN, with Löwdin's projections of the states", "program": "our DFT code", "known_error": "In our tests on 61 crystals, our DFT code and VASP agreed within 0.05 eV on a centre and 1 point on a share nine times in ten, but another choice of orbitals often changes a share by 10 to 60% of itself, and typically moves a centre by 0.1 eV, or by 0.3 for an early metal's d and 0.7 for a metal's p."}, "notes": ["Our DFT code projects the states on free atoms' orbitals, made orthogonal by Löwdin's method, and our own script averages over energy, so counts and shares are approximate.", "A shell's centre is the mean energy of the middle 80% of its filled states, over all its element's atoms, and its marks are the means around their 10% and 90% points. Its count includes its share of the bonds, so a formally empty shell has one too.", "Energies are from the Fermi level, and states are counted down to −12 eV, or −17 for Hf 5d and Zr 4d. A shell may have gaps between its marks, so its centre is a mean and needn't be a level. Weight in a distant band can pull a mark far out, and the centre too.", "Densities of states are of both spins, and are converged to about 5%, except beside narrow peaks and in dips. Those at the Fermi level are averaged over about 0.1 eV, so beside a steep edge they take in its tail.", "The rest of the states lies in shells that aren't named, such as most elements' outer s, or in no orbital, as between the atoms. Most metals' empty p shells aren't projected on, so their neighbours' counts and shares take in part of that weight.", "These states are calculated without spin–orbit coupling, which would split Hf 5d.", "The remaining notes are on the crystal's structure and ground state.", "r²SCAN puts the magnetic metals Cr, Fe and Co too low in energy beside many of their compounds, so one that has been made can seem unstable, most of all where that element is among its competing phases.", "r²SCAN can give a metal moments that are too large, or that the real one lacks, and can choose the wrong order."], "structure": {"cell": {"a": 4.946, "c": 23.863}, "sites": [["Hf", "6c", 0, 0, 0.1422], ["Zr", "3a", 0, 0, 0], ["Fe", "3b", 0, 0, 0.5], ["Fe", "6c", 0, 0, 0.3331], ["Fe", "18h", 0.1656, 0.8344, 0.2495]], "relaxed_in": "r²SCAN", "starting_structure": "a calculated one from the Alexandria database"}, "values": {"filled_shells": {"Hf 5d": {"electrons_per_atom": 3.2, "centre_eV": -2.4, "lower_mark_eV": -4.6, "upper_mark_eV": -0.8}, "Zr 4d": {"electrons_per_atom": 3.1, "centre_eV": -2.37, "lower_mark_eV": -4.6, "upper_mark_eV": -0.8}, "Fe 3d": {"electrons_per_atom": 6.8, "centre_eV": -2.46, "lower_mark_eV": -4.3, "upper_mark_eV": -0.9}}, "states_at_the_fermi_level_per_eV_per_atom": 0.39, "mean_states_per_eV_per_atom_in_ranges_from_the_fermi_level": {"−1.5 to 0 eV": 1.22, "−0.3 to 0 eV": 0.43, "0 to 0.3 eV": 0.42, "0 to 1.5 eV": 0.83}, "shares_at_the_fermi_level_percent": {"Fe 3d": 57, "Hf 5d": 14, "Zr 4d": 8, "the rest": 21}, "states_at_the_fermi_level_per_eV_per_atom_of_its_element": {"Hf 5d": 0.33, "Zr 4d": 0.37, "Fe 3d": 0.3}}, "ground_state": {"method": "r²SCAN", "program": "our DFT code", "energy_above_hull_meV_per_atom": 25, "magnetic_order": "ferrimagnetic"}, "notes_on_the_results": {"notes": ["Within 1.5 eV of the Fermi level the density of states, per eV and atom and averaged over about 0.1 eV, is highest (2.04) at −1.10 eV. Within 1.5 eV of the Fermi level it is lowest (0.39) at the Fermi level."]}, "run_times": {"this_property": ["Our DFT code, r²SCAN single point with density of states (12 atoms, 9×9×9 k-mesh, 16×16×16 k-mesh for the density of states, spin-polarised): 82 s on 16 vCPUs (AMD EPYC)."]}}